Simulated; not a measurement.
{"formula": "LaMg2Zn", "space_group": "Cmcm", "property": "electric field gradients and quadrupole couplings", "method": {"name": "r²SCAN", "program": "dft", "known_error": "In our tests on 74 crystals, 83 quadrupole couplings of various elements lay typically 10% from the measured ones, and within 25% four times in five, though small ones can be far off."}, "notes": ["The gradients are for atoms at rest. Vzz is the tensor's principal value of largest size. A coupling is the size of eQVzz/h, for the isotope's tabulated quadrupole moment Q (Stone, IAEA, INDC(NDS)-0833, 2021)."], "caution": "Some of these results are doubtful; see the notes after them.", "structure": {"cell": {"a": 4.66, "b": 10.826, "c": 7.846}, "sites": [["La", "4c", 0, 0.0638, 0.25], ["Mg", "8f", 0, 0.3533, 0.0558], ["Zn", "4c", 0, 0.7745, 0.25]], "relaxed_in": "r²SCAN", "starting_structure": "a calculated one from the Alexandria database"}, "values": {"sites": {"La": {"Vzz_1e21_V_per_m2": 7.68, "asymmetry": 0.93, "Vzz_axis": "along c", "isotope": "139La", "quadrupole_coupling_size_MHz": 38.3, "highest_NQR_line_MHz": 7.44}, "Mg": {"Vzz_1e21_V_per_m2": 0.63, "asymmetry": 0.49, "isotope": "25Mg", "quadrupole_coupling_size_MHz": 3.04, "highest_NQR_line_MHz": 0.874}, "Zn": {"Vzz_1e21_V_per_m2": -1.46, "asymmetry": 0.24, "isotope": "67Zn", "quadrupole_coupling_size_MHz": 4.32, "highest_NQR_line_MHz": 1.28}}}, "ground_state": {"method": "r²SCAN", "program": "dft", "energy_above_hull_meV_per_atom": 37, "magnetic_order": "none"}, "notes_on_the_results": {"notes": ["At Mg and Zn, a coarser mesh of k-points may change the gradient by up to a quarter, or by 0.04 × 10²¹ V/m² where it is small.", "Where the asymmetry is near 1, Vzz's sign and axis say little.", "The remaining notes are on the crystal's structure and ground state.", "Another structure of this formula, one from Alexandria in space group F-43m, lies 5 meV per atom below the crystal."]}, "run_times": {"this_property": ["r²SCAN single point with electric field gradients, 2 runs (8 atoms): 14 s (960 k-points) and 19 s (2,160 k-points) on 16 vCPUs (AMD EPYC)."]}}